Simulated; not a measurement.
{"reaction": "[MoOF₄(H₂O)]⁻ + HF ⇌ [MoF₅(OH)]⁻ + H₂O", "what": "Exchange of hydroxide, oxide or water for HF, to give Mo(V) with 5 × fluoride, at a net charge of −1", "ligand": {"name": "fluoride", "as_a_neutral_molecule": "HF", "SMILES_without_its_movable_protons,_and_with_its_donors_numbered": "[F-:1]"}, "about": "An equilibrium in water at 25 °C and infinite dilution, of the sort that decides what wet etches, cleans and polishes dissolve and keep in solution. A complex here has one central atom, and is given in its lowest form found, with whatever number of bound waters that has. Ions and ligands are crossed to fill series, so many of these species would really precipitate, polymerise or react further, or form too slowly to be seen, and none of that is considered.", "series": ["Exchange of hydroxide, oxide or water for HF, to give M(V) with 5 × fluoride, at a net charge of −1", "Exchange of hydroxide, oxide or water for L, with a charge of 0, to give Mo(V) with 5 × L, at a net charge of −1", "Exchange of hydroxide, oxide or water for HF, to give Mo(V) with n × fluoride, at a net charge of −1", "Exchange of hydroxide, oxide or water for HF, to give Mo(V) with 5 × fluoride, at a net charge of q"], "method": {"solvent": "There are two models of the water, both inside a continuum. The fuller one gives each solute 12 explicit outer waters, beyond any that are bound to its centre. The other has no outer waters. The continuum has no hydrogen bonds, and hydrates small or highly charged ions too weakly, so without outer waters a reaction that neutralises charge is often too favourable by many powers of ten.", "structures": "The learned potential OrbMol-v2, with a cheap continuum and corrections from DFT, searched the number of bound waters, the donors, the protons' places, the shape and the conformation. The lowest forms were then relaxed in B3LYP-D4 by PySCF, in C-PCM water with SMD's radii, with def2-SVP on H to F, def2-TZVP on heavier atoms (less the main groups' f functions), and diffuse functions on N, chalcogens and halogens. They were ranked by their free energy in ωB97M-V, the main method, less 8 kJ/mol for each bound water, which is our estimate of its gain from outer waters. The lowest was given outer waters, as were any close second and any likely form with one or two more bound waters, which may last only among outer ones. The lowest of those was then taken, by that method and the potential's vibrations, or by DFT's own where those were in doubt. It's used in every method. The model with no outer waters uses the form from which that cluster was begun, which needn't be its own lowest. Except under its clusters, a species is described below as it is with no outer waters.", "outer_waters": "The learned potential searched about 250 arrangements of the outer waters on that form, and B3LYP-D4 relaxed the whole of the likeliest cluster in which the solute keeps its protons and ligands. Its vibrations are from one-sided differences of DFT's forces, less the potential's estimate of their anharmonic error. A solute X has the chemical potential of X(H₂O)₁₂, less that of (H₂O)₁₂ at a twelfth of the liquid's concentration. One minimum so stands for the liquid's many arrangements. Bound waters may come off as it relaxes, which leaves more than 12 outer ones, and those further ones are subtracted at water's own chemical potential. The solute's conformation isn't searched again among the waters, so it may keep an inner hydrogen bond that they would really open. A free ligand, or an ion with only water's ligands, usually has the mean of two or three independent searches. Any CCSD(T) value with outer waters is ωB97M-V's, plus what CCSD(T) changes in the reaction without them, in which each proton is for this counted as H₃O⁺ less H₂O. There is none if a species has another form among the waters.", "free_energies": "All methods share the terms for nuclear motion: a rigid rotor with B3LYP-D4's unscaled harmonic vibrations, from differences of its forces, with Grimme's free-rotor entropy for modes under about 100 cm⁻¹. Small imaginary wavenumbers, which waters' nearly free turns often give, count as real. The terms include the spin's multiplicity and the symmetry number, which for a complex and its clusters is that of its donors on the nearest ideal polyhedron, halved if it's chiral and its ligand isn't. A linear complex has the whole molecule's, if that is larger. Other forms, conformers and orbital degeneracy aren't counted. Solutes are at 1 mol/L, and water is the pure liquid.", "stand_ins": "So it searched again, with a closed-shell element standing in for the centre, for the forms and outer waters of [MoOF₄(H₂O)]⁻, and for the forms and outer waters of [MoF₅(OH)]⁻. DFT relaxed both results with the real element, and the second was taken if it was clearly lower or a new form.", "energies": "Final energies are single points by PySCF, in the def2-TZVPD basis with density fitting, in SMD's continuum of water at 25 °C, with SMD18's radii for Br and I and at least 2 Å for each metal. Elements past Kr have def2's scalar-relativistic core potentials, and there is no other relativity, no spin–orbit coupling and no counterpoise correction. The second continuum is C-PCM, with 1.2 times the van der Waals radii (1.32 Å for H, and at least 2.4 Å for metals) and no surface tensions. The values in a vacuum are on the same structures. There most ions with two or more negative charges don't bind their last electrons, which only the basis holds in. Open shells are unrestricted. Several fillings of the centre's open shell were tried where its levels lie close.", "water": "With outer waters, a water molecule's chemical potential is the step from (H₂O)₁₂ to (H₂O)₁₃, by the means of about 16 searches of each. Without them, it's that of one molecule in the continuum, at 55.34 mol/L.", "properties": "Charges, spins and Wiberg's bond orders are of ωB97M-V's orbitals in SMD, in intrinsic atomic orbitals that are built on the free atoms' Hartree–Fock orbitals. The frontier levels are that calculation's too, where the lowest empty one is often a diffuse state, and the dipole is about the centre of mass.", "tests": "Of 464 species that were searched again with twice the starts, 13 came out over 14 kJ/mol lower with outer waters, which is 2.5 powers of ten in a constant, and 13 as much higher. The largest fall was 25 kJ/mol. Of 925 searches of outer waters on ions that had several, 1 ended over 25 kJ/mol above their middle one, or the lower of two. Such a stray is left out, but wouldn't be noticed in a complex with a ligand, which nearly always has only one. In 189 reactions with no outer waters, ωB97M-V/def2-QZVPPD was 2.9 kJ/mol from the main method on average (4.2% of their free energies' mean size). In 189 reactions with no outer waters, ωB97M-V by Psi4 was 0.9 kJ/mol from the main method on average (1.3% of their free energies' mean size).", "runs": "The runs below include those on rival forms, whose warnings needn't apply to the forms that are used."}, "no_value_with_outer_waters": "No cluster of [MoF₅(OH)]⁻ lasted in DFT: in 5 attempts, a hydroxide or hydronium ion split off.", "results": [{"model": "with no outer waters", "equation": "[MoOF₄(H₂O)]⁻ + HF ⇌ [MoF₅(OH)]⁻ + H₂O", "known_error": "We found too few measured constants of this sort to check it. As a rough guide, this is the check of our binding constants. Against 553 binding constants that were measured, or follow from measured constants, ωB97M-V's values with no outer waters were 9.3 powers of ten off on average (185% of their mean size), with a mean error of +9.3.", "log₁₀ K of exchange": {"ωB97M-V": -9.6, "PBE0-D3(BJ)": -8.7, "r²SCAN-D4": -6.6, "LC-ωPBE-D3(BJ)": -8.8}, "agreement": "The 4 methods agree in sign, and span 3.0, or 31% of ωB97M-V's value. They share the structures and the model of the water, whose errors aren't in that spread.", "in_another_continuum": {"ωB97M-V in C-PCM": -9.7}}], "free_energy's_parts_kJ_per_mol": {"ωB97M-V energy in a vacuum": 43.4, "ωB97M-V SMD solvation": 4.1, "B3LYP-D4 nuclear motion, with spin and symmetry": 7.1, "total with no outer waters": 54.6}, "species": [{"species": "[MoOF₄(H₂O)]⁻", "spin": "doublet", "spins_tried": ["doublet"], "ωB97M-V_⟨S²⟩": 0.756, "coordination_number": 6, "shape": "distorted octahedral", "opposite_each_other": ["F and F", "F and F", "H₂O and O"], "bonds_to_the_centre": [{"donor": "F", "B3LYP-D4_lengths_Å": [1.949, 1.949, 1.952, 1.955], "ωB97M-V_bond_orders": [0.55, 0.55, 0.55, 0.54]}, {"donor": "O", "B3LYP-D4_lengths_Å": [1.675], "ωB97M-V_bond_orders": [1.93]}, {"donor": "H₂O", "B3LYP-D4_lengths_Å": [2.432], "ωB97M-V_bond_orders": [0.15]}], "ωB97M-V_charges_e": {"Mo": 1.94, "F, on average": -0.62, "H₂O": 0.1, "O": -0.56}, "ωB97M-V_spin_on_the_centre": 0.93, "most_positive_proton": {"on": "O", "ωB97M-V_charge_e": 0.428, "B3LYP-D4_bond_length_Å": 0.971}, "ωB97M-V_levels_eV": {"highest filled": -8.542, "lowest empty": 0.509}, "ωB97M-V_dipole_D": 5.07, "ωB97M-V_SMD_solvation_energy_kJ_per_mol": -265.9, "B3LYP-D4_zero_point_energy_kJ_per_mol": 91.5, "symmetry_number": 4, "searched": {"relaxations by the learned potential": 528, "constitutions ranked by DFT": 13, "forms that DFT began to relax": 16}, "other_forms": [{"form": "[MoOF₄]⁻", "spin": "doublet", "shape": "square pyramidal", "donors": {"F": 4, "O": 1}, "free_energy_above_it_with_no_outer_waters_kJ_per_mol": {"ωB97M-V": 5.0, "PBE0-D3(BJ)": -1.9, "r²SCAN-D4": 4.8, "LC-ωPBE-D3(BJ)": 0.7}}], "its_clusters_with_outer_waters": [{"hydrogen_bonds_given_to_the_outer_waters": 2, "hydrogen_bonds_taken_from_them": 6, "ωB97M-V_charge_on_them_e": -0.09, "B3LYP-D4_bonds_to_the_centre_Å": {"F": [1.955, 1.957, 1.957, 2.007], "O": [1.672], "H₂O": [2.266]}, "ωB97M-V_chemical_potential_less_that_with_no_outer_waters_kJ_per_mol": -6.7}]}, {"species": "HF", "spin": "singlet", "most_positive_proton": {"on": "F", "ωB97M-V_charge_e": 0.511, "B3LYP-D4_bond_length_Å": 0.936}, "ωB97M-V_most_negative_donor's_charge_e": -0.51, "ωB97M-V_levels_eV": {"highest filled": -14.327, "lowest empty": 2.126}, "ωB97M-V_dipole_D": 2.17, "ωB97M-V_SMD_solvation_energy_kJ_per_mol": -17.9, "B3LYP-D4_zero_point_energy_kJ_per_mol": 23.4, "symmetry_number": 1, "searched": {"relaxations by the learned potential": 88, "constitutions ranked by DFT": 1, "forms that DFT began to relax": 1}, "its_clusters_with_outer_waters": [{"hydrogen_bonds_given_to_the_outer_waters": 1, "hydrogen_bonds_taken_from_them": 2, "ωB97M-V_charge_on_them_e": 0.17, "ωB97M-V_chemical_potential_less_that_with_no_outer_waters_kJ_per_mol": -12.1}, {"hydrogen_bonds_given_to_the_outer_waters": 1, "hydrogen_bonds_taken_from_them": 1, "ωB97M-V_charge_on_them_e": 0.16, "ωB97M-V_chemical_potential_less_that_with_no_outer_waters_kJ_per_mol": -9.1}, {"hydrogen_bonds_given_to_the_outer_waters": 1, "hydrogen_bonds_taken_from_them": 2, "ωB97M-V_charge_on_them_e": 0.17, "ωB97M-V_chemical_potential_less_that_with_no_outer_waters_kJ_per_mol": -8.6}]}, {"species": "[MoF₅(OH)]⁻", "spin": "doublet", "spins_tried": ["doublet"], "ωB97M-V_⟨S²⟩": 0.754, "coordination_number": 6, "shape": "octahedral", "opposite_each_other": ["F and F", "F and F", "F and OH"], "bonds_to_the_centre": [{"donor": "F", "B3LYP-D4_lengths_Å": [1.904, 1.928, 1.936, 1.936, 1.943], "ωB97M-V_bond_orders": [0.64, 0.61, 0.59, 0.59, 0.58]}, {"donor": "OH", "B3LYP-D4_lengths_Å": [1.805], "ωB97M-V_bond_orders": [1.16]}], "ωB97M-V_charges_e": {"Mo": 2.09, "F, on average": -0.58, "OH": -0.18}, "ωB97M-V_spin_on_the_centre": 0.88, "most_positive_proton": {"on": "O", "ωB97M-V_charge_e": 0.459, "B3LYP-D4_bond_length_Å": 0.972}, "ωB97M-V_levels_eV": {"highest filled": -9.116, "lowest empty": -0.965}, "ωB97M-V_dipole_D": 6.39, "ωB97M-V_SMD_solvation_energy_kJ_per_mol": -249.0, "B3LYP-D4_zero_point_energy_kJ_per_mol": 57.9, "symmetry_number": 4, "searched": {"relaxations by the learned potential": 352, "constitutions ranked by DFT": 10, "forms that DFT began to relax": 18}, "B3LYP-D4_harmonic_wavenumbers_cm⁻¹": "52 91 144 198 209 221 229 264 269 360 370 513 517 546 552 600 772 3775", "B3LYP-D4_atoms_Å": "Mo 0.000 0.000 0.000; F 0.004 0.717 1.790; F 1.926 -0.173 0.104; F -0.050 -1.739 0.774; F -1.933 -0.076 0.072; F -0.010 -0.958 -1.691; O 0.049 1.580 -0.872; H 0.085 2.195 -1.624"}], "run_times": ["a search by a learned potential (OrbMol-v2, with a cheap continuum), with single points by B3LYP-D4 in C-PCM water in PySCF, 3 runs (2 to 9 atoms): 18 to 113 s each on 8 vCPUs (AMD EPYC).", "relaxation of the likeliest forms by B3LYP-D4 in C-PCM water, in PySCF, 4 runs (9 to 11 atoms): 269 to 556 s each on 8 vCPUs (AMD EPYC, Intel Xeon).", "a search by a learned potential (OrbMol-v2, with a cheap continuum), with single points and forces by B3LYP-D4 in C-PCM water in PySCF, 2 runs (9 to 11 atoms): 69 to 250 s each on 8 vCPUs (AMD EPYC).", "a search by a learned potential (OrbMol-v2, with a cheap continuum and a closed-shell stand-in for the centre), with single points and forces by B3LYP-D4 in C-PCM water in PySCF, 2 runs (11 to 12 atoms): 123 to 171 s each on 8 vCPUs (AMD EPYC, Intel Xeon).", "relaxation of the likeliest forms by B3LYP-D4 in C-PCM water, in PySCF, 2 runs (2 to 3 atoms): 16 to 17 s each on 4 vCPUs (AMD EPYC).", "vibrations by B3LYP-D4 in C-PCM water, in PySCF, 5 runs (2 to 9 atoms): 5 to 202 s each on 4 vCPUs (AMD EPYC).", "def2-TZVPD single points in PySCF, in four functionals in SMD water, and in ωB97M-V also in C-PCM and a vacuum, 8 runs (2 to 9 atoms): 9 to 203 s each on 4 vCPUs (AMD EPYC, Intel Xeon).", "a search of outer waters by a learned potential (OrbMol-v2, with a cheap continuum), 5 runs (38 to 45 atoms): 374 to 866 s each on 32 vCPUs (AMD EPYC, Intel Xeon).", "relaxation with outer waters by B3LYP-D4 in C-PCM water, in PySCF, 7 runs (38 to 45 atoms): 313 to 2,031 s each on 16 vCPUs (AMD EPYC, Intel Xeon).", "a search of outer waters by a learned potential (OrbMol-v2, with a cheap continuum), with a closed-shell stand-in for the centre, 2 runs (44 to 45 atoms): 709 to 971 s each on 32 vCPUs (AMD EPYC, Intel Xeon).", "vibrations with outer waters by B3LYP-D4 in C-PCM water, in PySCF, 5 runs (38 to 45 atoms): 856 to 1,732 s each on 32 vCPUs (AMD EPYC).", "def2-TZVPD single points in PySCF, in three functionals in SMD water (45 atoms): 956 s on 16 vCPUs (AMD EPYC).", "def2-TZVPD single points in PySCF, in three functionals in SMD water, 3 runs (38 atoms): 551 to 857 s each on 8 vCPUs (AMD EPYC, Intel Xeon)."]}